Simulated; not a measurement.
{"formula": "SrCaMgAsP", "space_group": "Cmc2_1", "property": "effective masses", "method": {"name": "r²SCAN+rVV10 without spin–orbit coupling or phonons, as the bare bands' conductivity masses, averaged over each edge's carriers at 300 K", "program": "The DFT code and BoltzTraP2 26.3.1", "known_error": "In our tests against HSE06 with spin–orbit coupling, r²SCAN's mean masses were 8% off for the electrons of 12 semiconductors and 13% off for the holes of nine, which were mostly too light."}, "notes": ["A carrier's mass is the harmonic mean over directions.", "The distance to the next band is the least at one k-point, among the states within 0.1 eV of the edge.", "Coordinates of k are in the reciprocal axes of the conventional cell.", "The remaining notes are on the crystal's structure and ground state.", "The gap in r²SCAN+rVV10 is typically 20 to 30% too narrow, by our tests."], "structure": {"cell": {"a": 4.328, "b": 16.911, "c": 6.91}, "sites": [["Sr", "4a", 0, 0.1967, 0], ["Ca", "4a", 0, 0.0266, 0.2957], ["Mg", "4a", 0, 0.4052, 0.1354], ["As", "4a", 0, 0.1697, 0.5337], ["P", "4a", 0, 0.4443, 0.5052]], "relaxed_in": "r²SCAN+rVV10", "starting_structure": "a calculated one from the Open Quantum Materials Database"}, "values": {"electron_mass_mₑ": 0.37, "electron_masses_by_direction_mₑ": {"along a": 0.18, "along c": 0.74, "along b": 0.9}, "electron_density_of_states_mass_mₑ": 0.48, "effective_density_of_conduction_states_at_300_K_per_cm3": 8.3e+18, "conduction_bottom_at": "zone-boundary point k = (0, 1, 0)", "distance_to_the_next_conduction_band_eV": 1.36, "hole_mass_mₑ": 0.47, "hole_masses_by_direction_mₑ": {"along c": 0.22, "along b": 0.88, "along a": 1.4}, "hole_density_of_states_mass_mₑ": 0.64, "effective_density_of_valence_states_at_300_K_per_cm3": 1.3e+19, "valence_top_at": "Γ", "distance_to_the_next_valence_band_eV": 0.18}, "ground_state": {"method": "r²SCAN+rVV10", "program": "dft", "energy_above_hull_meV_per_atom": 1, "magnetic_order": "none"}, "run_times": {"this_property": ["r²SCAN+rVV10 single point with band energies (10 atoms, 48 k-points, bands at 42 k-points): 29 s on 4 vCPUs (AMD EPYC).", "r²SCAN+rVV10 single point with band energies, 5 runs (10 atoms, 48 k-points): from 12 s (bands at 320 k-points) to 18 s (bands at 133 k-points) on 16 vCPUs (AMD EPYC), summing to 77 s.", "BoltzTraP2, band interpolation and Boltzmann transport (10 atoms, 4 bands, 616 irreducible k-points): 12 s on 4 vCPUs (Intel Xeon).", "Together these used 23 vCPU-minutes."]}}